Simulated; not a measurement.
{"step": "the O vacancy + H₂ → 2 H on its cations", "site": "a vacancy of O", "place": "0.3 Å into the amorphous SiO₂ from interface 1, amorphous La₂O₃ under amorphous SiO₂", "stack": "amorphous La₂O₃ on amorphous SiO₂", "series": ["the reactions of one O vacancy (at O42, a vacancy of O) in a stack of amorphous La₂O₃ on amorphous SiO₂, by the reagent", "the step the O vacancy + H₂ → 2 H on its cations, at the O vacancy of amorphous SiO₂ in a stack of amorphous La₂O₃ on amorphous SiO₂, by its depth at interface 1, amorphous La₂O₃ under amorphous SiO₂"], "model": "The clean cell has 195 atoms and is 11.0 × 11.0 Å in the plane. It repeats 13 Å of amorphous La₂O₃ and 13 Å of amorphous SiO₂, with no vacuum. The periodic stack has 13 Å of amorphous La₂O₃ and 13 Å of amorphous SiO₂, with two abrupt interfaces and no hydrogen. Both glasses were melted and quenched together, with walls to keep their cations from mixing, on the learned potential NEP89, and then annealed on the learned potential PET-MAD, while a restraint kept the layers from polarising along the normal. This one was chosen from 8 that r²SCAN relaxed, by their energies, gaps, built-in fields and odd coordinations. r²SCAN aged it by keeping whichever of 280 local disturbances lowered it, and relaxed its atoms and its period at a fixed area. It is one model of many possible local structures.", "method": "Plane-wave PAW DFT in our DFT code, with waves that fade out about a cutoff of 510 eV and end at 561, the one k-point (¼, ¼, ¼) and 0.01 eV of Gaussian smearing. A model of springs sketched routes for this step, with its possible partners and the sides from which they meet. A learned potential followed those, and proposed 3 routes. The meta-GGA r²SCAN took a single point at each one's top, and relaxed the ends of the lowest 2, with all atoms free in a fixed lattice. It ran a climbing-image nudged elastic band of five inner images on 1 of them. The screened hybrid HSE06 then relaxed that route's ends and band again. The values in the double range-separated hybrid HISS are single points on HSE06's structures. The values in r²SCAN+rVV10 and the GGA RPBE are single points on r²SCAN's structures. The periodic images of each stage's fitted dipole are removed by this study's own model of layered dielectrics. Every functional's start, top and end were solved with a search for lower electronic states. This is one step at one site of one model, and another mechanism can be lower. The energies have no vibrations, tunnelling or temperature.", "known_errors": "Against 10 measured activation energies of H₂'s reaction with dangling bonds and of the H's loss, with zero-point terms, HSE06 was 0.35 eV off on average (16% of their size). That missed our marks, but beat predicting no change between like cases. The others' mean misses were: HISS 0.36 eV (17%), r²SCAN 0.39 eV (18%). At the Si and Ge of a channel, its barriers counted from H₂ in the gas were on average 0.33 eV too low (21%), and its energies to free an H atom 0.48 eV too high (18%). Some of the measured barriers count from H₂ dissolved in the oxide, which could move that first error by 0.1 eV (6%) either way. Those are all in Si, SiGe, SiC or SiO₂, and no other material's, passivant's or step's energy was checked. In 162 cases drawn at random, a wider search from another seed found a top over 0.1 eV lower in r²SCAN for 11, by up to 1.05 eV (65% of its barrier). In 124 cases, VASP's r²SCAN barrier on the same structures differed by 0.01 eV on average (0.9%). A site alone was relaxed once from the clean stack's structure, with no search for lower forms. ", "notes": ["In HSE06 an atom over 5 Å away moves by over 0.4 Å between the ends, so the energies may include a change in the stack itself.", "In r²SCAN the start's H₂ is stretched, so it is bound to the site and not free.", "In r²SCAN the start lies under 0.03 eV below the top, and so is hardly a minimum.", "The two paths differ in whether La8–O81, La24–O181, La34–O62, La8–O168, La14–O56 and La19–H196 change, so some of the functionals' spread may come from that."], "conventions": "The reaction energy is the end's less the start's. Each is this route's own local minimum, with the reactants or the products side by side, and their lowest form can lie well under it. Atoms keep their numbers in the clean stack, but for added ones and the site's own H, which follow those, and z runs across the layers. Each near atom is given in one periodic image, so a bond may cross the cell's edge. An IAO charge is an atom's charge in our DFT code's intrinsic atomic orbitals.", "bonds_in_HSE06": {"broken": ["La8–O81", "La19–O168", "La24–O181", "La34–O62", "H196–H197"], "formed": ["La8–O168", "La10–O195", "La14–O56", "La19–O177", "La19–H196", "La25–H196", "Si110–H197"]}, "barrier_eV": {"HSE06": 0.06, "HISS": 0.07, "r²SCAN": 0.03, "r²SCAN+rVV10": 0.03, "RPBE": 0.06}, "reverse_barrier_eV": {"HSE06": 1.02, "HISS": 1.2, "r²SCAN": 0.93, "r²SCAN+rVV10": 0.9, "RPBE": 0.76}, "reaction_energy_eV": {"HSE06": -0.96, "HISS": -1.13, "r²SCAN": -0.9, "r²SCAN+rVV10": -0.88, "RPBE": -0.7}, "eV over the neutral site alone and H₂ in the gas": {"start": {"HSE06": 0.49, "HISS": 0.48, "r²SCAN": 0.39, "r²SCAN+rVV10": 0.29, "RPBE": 0.75}, "top": {"HSE06": 0.55, "HISS": 0.56, "r²SCAN": 0.41, "r²SCAN+rVV10": 0.31, "RPBE": 0.81}, "end": {"HSE06": -0.47, "HISS": -0.64, "r²SCAN": -0.52, "r²SCAN+rVV10": -0.59, "RPBE": 0.05}}, "agreement_of_the_functionals": {"spread_of_the_barrier": "0.04 eV, or 67% of HSE06's barrier", "all_give_the_reaction_energy_one_sign": true}, "paths": {"HSE06": {"distance_along_it_angstrom": [0.0, 0.7, 1.29, 1.7, 2.32, 2.87, 3.47], "uncorrected_energy_eV": [0.0, 0.02, 0.05, 0.06, -0.4, -0.9, -0.96], "lengths_angstrom": {"La7–H196": [2.71, 2.69, 2.69, 2.65, 2.61, 2.61, 2.55], "La8–O81": [2.96, 3.21, 3.38, 3.47, 3.52, 3.55, 3.67], "La8–O168": [3.21, 3.04, 2.95, 2.9, 2.87, 2.85, 2.76], "La10–O195": [3.42, 3.31, 3.17, 3.08, 3.05, 3.03, 2.9], "La14–O56": [3.47, 3.34, 3.24, 3.19, 3.18, 3.17, 3.1], "La19–O168": [2.59, 2.79, 3.17, 3.39, 3.53, 3.6, 3.73], "La19–O177": [3.39, 3.23, 2.94, 2.78, 2.72, 2.72, 2.67], "La19–H196": [2.86, 2.75, 2.63, 2.63, 2.52, 2.4, 2.41], "La24–O181": [2.89, 2.99, 3.06, 3.1, 3.13, 3.16, 3.23], "La25–H196": [2.97, 2.85, 2.65, 2.51, 2.38, 2.32, 2.33], "La34–O62": [2.79, 3.15, 3.24, 3.25, 3.25, 3.23, 3.21], "Si110–H197": [2.4, 2.34, 2.22, 2.06, 1.62, 1.49, 1.49], "H196–H197": [0.77, 0.78, 0.8, 0.86, 1.4, 1.93, 2.07]}}, "r²SCAN": {"distance_along_it_angstrom": [0.0, 0.35, 0.9, 1.38, 1.81, 2.31, 2.77], "uncorrected_energy_eV": [0.0, 0.01, 0.03, -0.19, -0.71, -0.88, -0.9], "lengths_angstrom": {"La10–O195": [3.33, 3.28, 3.18, 3.16, 3.15, 3.08, 2.97], "La19–O168": [2.67, 2.81, 3.11, 3.22, 3.29, 3.42, 3.54], "La19–O177": [3.25, 3.12, 2.89, 2.84, 2.82, 2.78, 2.73], "La25–H196": [2.81, 2.69, 2.5, 2.39, 2.34, 2.33, 2.33], "Si110–H197": [2.32, 2.24, 2.04, 1.7, 1.5, 1.48, 1.48], "H196–H197": [0.78, 0.8, 0.87, 1.26, 1.74, 2.06, 2.1]}}}, "hydrogen's_vibrations_in_r²SCAN": {"moving_atoms_with_all_others_held": ["H196", "H197"], "harmonic_modes_per_cm": {"start": [274, 459, 518, 878, 1057, 3643], "top": [303, 611, 675, 1200, 1397, 2435], "end": [751, 784, 877, 1014, 1105, 2177], "H₂ in the gas": [4437]}, "note": "The top's unstable mode needs atoms that are held here, so it isn't among these, and the top's zero-point term keeps a mode too many.", "zero_point_energy_to_add_eV": {"barrier": {"H": -0.013, "D": -0.009}, "top_over_H₂_in_the_gas": {"H": 0.14, "D": 0.1}, "reverse_barrier": {"H": -0.006, "D": -0.004}, "reaction_energy": {"H": -0.007, "D": -0.005}}}, "rates": {"about": "Estimates as (kT/h) exp(−barrier/kT), with any zero-point term above, and with no entropy or tunnelling. They are for atoms that already lie as at that end, so the supply of a reactant isn't in them. A barrier under 0.15 eV has none, nor has a path with no top between its ends, or an end that is held or that lies over a dip. The isotope ratio is from the harmonic partition functions of the modes above. An error of 0.1 eV is a factor of 18 at 125 °C, and of 6 at 400 °C.", "reverse at 125 °C": {"log10_per_second": {"HSE06": 0.1, "HISS": -2.2, "r²SCAN": 1.2, "r²SCAN+rVV10": 1.6, "RPBE": 3.4}, "spread_in_decades": 5.6, "rate_over_that_with_D_for_every_moving_H": 0.9}, "reverse at 400 °C": {"log10_per_second": {"HSE06": 5.6, "HISS": 4.2, "r²SCAN": 6.2, "r²SCAN+rVV10": 6.5, "RPBE": 7.5}, "spread_in_decades": 3.3, "rate_over_that_with_D_for_every_moving_H": 0.9}}, "electrons_in_HSE06": {"gap of amorphous La₂O₃, eV": 4.72, "start": {"iao_charges": {"H196": 0.02, "H197": 0.02, "Si110": 1.06, "La7": 1.11, "La25": 1.1}, "localised orbitals over the valence edge of amorphous La₂O₃": [{"eV": 1.56, "spin": "both", "filling": 1.0, "largest_shares": {"Si110": 0.41, "H197": 0.11, "O165": 0.08, "O162": 0.07}}]}, "top": {"iao_charges": {"H196": -0.08, "H197": 0.02, "Si110": 1.16, "La7": 1.14, "La25": 1.07}, "localised orbitals over the valence edge of amorphous La₂O₃": [{"eV": 1.43, "spin": "both", "filling": 1.0, "largest_shares": {"Si110": 0.29, "H197": 0.17, "H196": 0.13, "O165": 0.07}}]}, "end": {"iao_charges": {"H196": -0.28, "H197": -0.22, "Si110": 1.62, "La7": 1.17, "La25": 1.09}, "localised orbitals over the valence edge of amorphous La₂O₃": [{"eV": 0.33, "spin": "both", "filling": 1.0, "largest_shares": {"H196": 0.49, "O177": 0.13}}, {"eV": 5.19, "spin": "both", "filling": 0.0, "largest_shares": {"La7": 0.12, "La25": 0.06, "La4": 0.04, "O167": 0.04}}]}}, "ends_in_HSE06": {"start": [{"atom": "H196", "bonds_angstrom": {"H197": 0.768}}, {"atom": "H197", "bonds_angstrom": {"H196": 0.768, "La7": 2.617, "La25": 2.658}, "bond_angles_degrees": [88.8, 106.2, 108.3]}, {"atom": "Si110", "bonds_angstrom": {"O162": 1.674, "O165": 1.686, "O78": 1.699}, "bond_angles_degrees": [102.3, 104.7, 106.2]}, {"atom": "La7", "bonds_angstrom": {"O177": 2.182, "O151": 2.45, "O70": 2.452, "O84": 2.531, "H197": 2.617, "O187": 2.852}}, {"atom": "La25", "bonds_angstrom": {"O74": 2.216, "O167": 2.415, "O166": 2.44, "O140": 2.469, "O186": 2.572, "H197": 2.658}}], "end": [{"atom": "H196", "bonds_angstrom": {"La25": 2.33, "La19": 2.41, "La7": 2.546}, "bond_angles_degrees": [104.2, 114.7, 120.6]}, {"atom": "H197", "bonds_angstrom": {"Si110": 1.485, "La25": 2.623, "La7": 2.66}, "bond_angles_degrees": [106.7, 121.5, 129.5]}, {"atom": "Si110", "bonds_angstrom": {"H197": 1.485, "O162": 1.616, "O165": 1.616, "O78": 1.617}, "bond_angles_degrees": [101.8, 107.6, 108.1, 112.4, 113.0, 113.2]}, {"atom": "La7", "bonds_angstrom": {"O177": 2.174, "O70": 2.441, "O151": 2.459, "H196": 2.546, "O84": 2.588, "H197": 2.66, "O187": 2.883}}, {"atom": "La25", "bonds_angstrom": {"O74": 2.232, "H196": 2.33, "O167": 2.418, "O166": 2.421, "O140": 2.521, "H197": 2.623, "O186": 2.646}}]}, "near_atoms_in_HSE06_angstrom": {"start": {"H197": [0.33, 0.12, -0.31], "H196": [0.5, 0.27, -1.04], "Si110": [-0.17, 0.06, 2.03], "O186": [1.52, -1.87, 0.5], "La25": [-0.89, -2.24, -0.31], "La7": [-1.5, 1.99, -0.38], "O78": [1.18, 1.09, 2.01], "O177": [-1.11, 1.35, -2.43], "O166": [-2.85, -0.92, -0.91], "O165": [0.45, -1.32, 2.77], "O187": [1.17, 2.9, 0.02], "O48": [2.75, 0.18, -1.93], "Si106": [2.04, 2.21, 1.22], "O74": [-0.55, -2.0, -2.49], "Si125": [1.12, -2.56, 1.93], "O162": [-1.23, 0.71, 3.16], "La19": [1.21, -0.83, -3.58], "La5": [3.53, -0.85, -0.04], "O151": [-3.51, 1.06, 0.67], "O140": [0.06, -3.68, 1.45], "O181": [3.41, 1.64, 0.55], "Si94": [-4.07, -0.22, -0.13], "La4": [-2.4, -0.43, -3.27], "La24": [2.74, 2.52, -2.12], "O84": [-1.32, 4.22, 0.8], "O131": [1.47, 1.74, -3.96], "Si113": [-2.25, 1.75, 3.82], "O167": [-1.02, -4.52, -1.11], "O70": [-3.39, 3.2, -1.37], "Si120": [-2.37, 4.36, 2.05], "O62": [1.66, 5.39, -2.02], "O168": [1.12, -3.16, -4.72], "La34": [4.26, -4.63, -1.68], "La8": [2.93, -1.79, -6.98], "O195": [1.76, -4.59, -7.63], "La14": [4.3, 0.57, -9.26], "O81": [5.44, -1.18, -8.43], "O56": [2.8, -2.53, -9.63], "La10": [4.72, -3.76, -9.12]}, "top, those over 0.1 Å from the start": {"H197": [0.0, 0.0, 0.0], "H196": [0.2, -0.03, -0.83], "O177": [-1.01, 1.27, -2.51], "O166": [-2.8, -0.82, -0.91], "O48": [2.73, 0.36, -1.83], "O74": [-0.62, -2.01, -2.59], "La19": [1.04, -0.44, -3.29], "La5": [3.54, -0.75, 0.01], "O181": [3.49, 1.69, 0.66], "La4": [-2.5, -0.37, -3.3], "La24": [2.7, 2.77, -2.13], "O131": [1.4, 1.89, -3.95], "O70": [-3.31, 3.2, -1.44], "O62": [1.54, 5.1, -2.07], "O168": [1.08, -3.42, -4.91], "La34": [4.46, -4.51, -1.68], "La8": [2.72, -1.86, -6.73], "O195": [1.93, -4.55, -7.74], "La14": [4.24, 0.42, -9.21], "O81": [5.65, -1.12, -8.45], "O56": [2.82, -2.41, -9.61], "La10": [4.6, -3.79, -9.07]}, "end, those over 0.1 Å from the start": {"H197": [-0.71, -0.08, 0.99], "H196": [0.02, -0.09, -0.94], "Si110": [-0.02, 0.12, 2.29], "O186": [1.56, -1.76, 0.52], "La25": [-0.84, -2.21, -0.52], "La7": [-1.4, 1.99, -0.54], "O177": [-1.05, 1.42, -2.61], "O187": [1.27, 2.92, 0.06], "O48": [2.78, 0.45, -1.82], "Si106": [2.13, 2.27, 1.27], "O74": [-0.63, -2.06, -2.74], "La19": [0.95, -0.26, -3.16], "La5": [3.57, -0.72, -0.01], "O151": [-3.36, 1.1, 0.64], "O140": [0.06, -3.61, 1.37], "O181": [3.52, 1.67, 0.73], "La4": [-2.57, -0.28, -3.33], "La24": [2.73, 2.86, -2.17], "O131": [1.39, 1.99, -3.95], "O167": [-0.95, -4.54, -1.18], "O70": [-3.3, 3.23, -1.44], "O62": [1.59, 5.14, -2.08], "O168": [1.11, -3.49, -5.01], "La34": [4.46, -4.49, -1.68], "La8": [2.66, -1.88, -6.63], "O195": [2.02, -4.55, -7.81], "La14": [4.21, 0.36, -9.2], "O81": [5.74, -1.08, -8.46], "O56": [2.83, -2.37, -9.62], "La10": [4.54, -3.83, -9.05]}}, "run_times": ["r²SCAN relaxation in our DFT code (195 atoms): 94 s on 16 vCPUs (AMD EPYC).", "r²SCAN single point with a search for lower states in our DFT code, 5 runs (194 to 196 atoms): 114 to 209 s each on 16 vCPUs (AMD EPYC, Intel Xeon).", "sketches of the reaction's routes from a model of springs: 3 s on 2 vCPUs (AMD EPYC).", "searches for saddles and their ends with a learned potential, and not DFT (196 atoms): 143 s on one shared H100.", "r²SCAN single point in our DFT code, 3 runs (196 atoms): 64 to 96 s each on 16 vCPUs (AMD EPYC, Intel Xeon).", "r²SCAN relaxation of a reaction's end in our DFT code, 5 runs (194 to 196 atoms): 127 to 196 s each on 16 vCPUs (AMD EPYC, Intel Xeon).", "r²SCAN elastic band in our DFT code (196 atoms): 1,030 s on 16 vCPUs (AMD EPYC).", "HSE06 relaxation in our DFT code (195 atoms): 438 s on 16 vCPUs (AMD EPYC).", "HSE06 single point with a search for lower states in our DFT code (195 atoms): 28 s on one H200.", "HSE06 relaxation of a reaction's end in our DFT code, 3 runs (194 to 196 atoms): 652 to 798 s each on 16 vCPUs (AMD EPYC 9755, Intel Xeon).", "HSE06 elastic band in our DFT code (196 atoms): 2,273 s on 32 vCPUs (AMD EPYC).", "HSE06 single point with a search for lower states in our DFT code, 3 runs (196 atoms): 887 to 1,029 s each on 32 vCPUs (AMD EPYC 9755, Intel Xeon).", "HSE06 single point with a search for lower states in our DFT code (194 atoms): 30 s on one H100.", "HISS single point with a search for lower states in our DFT code, 3 runs (196 atoms): 660 to 996 s each on 32 vCPUs (AMD EPYC, AMD EPYC 9755).", "HISS single point with a search for lower states in our DFT code (195 atoms): 43 s on one H200.", "HISS single point with a search for lower states in our DFT code (194 atoms): 43 s on one H100.", "RPBE single point with a search for lower states in our DFT code, 5 runs (194 to 196 atoms): 115 to 349 s each on 16 vCPUs (AMD EPYC, Intel Xeon, Intel Xeon 6975P-C).", "r²SCAN+rVV10 single point with a search for lower states in our DFT code, 5 runs (194 to 196 atoms): 135 to 465 s each on 16 vCPUs (AMD EPYC, AMD EPYC 9755, Intel Xeon).", "r²SCAN displacements of hydrogen in our DFT code, 3 runs (196 atoms): 254 to 502 s each on 16 vCPUs (AMD EPYC, Intel Xeon)."]}